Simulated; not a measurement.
{"formula": "Pb2ZrTiO6", "space_group": "R3m", "property": "point defect", "of": {"defect": "P on O's site", "site": ["O", "9b", 0.1768, 0.8232, 0.7987]}, "method": {"name": "r²SCAN supercell at one k-point, searched from several starting structures in PBEsol, corrected for its size, and set against HSE06's band edges, with the energies of the states that are stable or nearly so from a larger supercell of 130 atoms", "program": "VASP 6.6.1, with our DFT code for the band edges and the permittivity, and pydefect 0.10.1 for the correction", "known_error": "This sort of defect wasn't checked systematically, but donors' levels deeper than 0.1 eV were 0.4 eV from measured ones on average, and anion vacancies' 0.6 eV; formation energies were 0.5 eV off for Schottky and Frenkel pairs, nearly all in halides, and a like calculation of neutral oxygen vacancies was 0.8 eV off; those tests had no larger supercell."}, "notes": ["O₂ is taken as no richer than at 1000 K and 1 bar, and all else is at 0 K.", "The remaining notes are on the crystal's structure and ground state.", "In a wide-gap oxide of Ti, V, Nb, Ta, Mo or W, the gap in r²SCAN is typically 0 to 15% below the measured edge of absorption, by our tests."], "caution": "Some of these results are doubtful; see the notes after them.", "values": {"host_band_gap_eV": 3.88, "stable_charges": [3, -1], "further_charges_may_be_stable": true, "transition_levels": [{"charges": "+3/-1", "above_valence_band_eV": 2.3, "below_conduction_band_eV": 1.58}], "formation_energy_with_fermi_level_at_valence_band_top_eV": {"+3": 0.29, "+2": 3.39, "+1": 5.43, "0": 7.87, "-1": 9.5}, "formation_energy_with_fermi_level_in_mid_gap_eV": null, "growth_for_these_energies": {"favours_the_defect": "most", "chemical_potentials_from_elements_at_0_K_eV": {"P": -3.54, "O": -2.5}, "in_equilibrium_with": ["the phases into which the crystal would decompose, in its place", "elemental Pb", "solid PbO from the Materials Project", "solid Pb₈O₅(PO₄)₂ from the Materials Project"]}}, "structure": {"cell": {"a": 5.735, "c": 14.245}, "sites": [["Pb", "3a", 0, 0, 0], ["Pb", "3a", 0, 0, 0.4975], ["Zr", "3a", 0, 0, 0.7296], ["Ti", "3a", 0, 0, 0.2297], ["O", "9b", 0.1667, 0.8333, 0.2936], ["O", "9b", 0.1768, 0.8232, 0.7987]], "relaxed_in": "r²SCAN", "starting_structure": "a calculated one from the Materials Project"}, "ground_state": {"method": "r²SCAN", "program": "our DFT code", "energy_above_hull_meV_per_atom": 31, "magnetic_order": "none"}, "notes_on_the_results": {"notes": ["Charges from +3 to −1 were calculated, in a supercell of 60 atoms whose images lie 10.0 Å apart. There, at one mean-value k-point, away from Γ, VASP relaxed 49 defect structures with PBEsol, and then, with r²SCAN, the best at each charge that the defect held. A relaxation stops, often at its first step in the second functional, once it is predicted to gain under 4 meV more in the first or 8 meV in the second, and that gain is counted. One that runs out of steps may have up to 50 meV left. The size correction (after Kumagai and Oba) uses a static permittivity of 30 to 171 by axis. Each of two sites of O had its own search through the charges. The numbers here are for the site O2, on which the defect costs least in r²SCAN, to within 0.05 eV, at a charge of +3.", "Aligned by the mean electrostatic potential, HSE06's valence-band top lies 0.43 eV below r²SCAN's, and its conduction-band bottom 0.46 eV above r²SCAN's, whose gap is 2.99 eV with the supercell's settings. These values leave out spin–orbit coupling, which narrows the ground state's gap by 0.04 eV. Unless it is said below, a deep level stays put while those edges move, so its depth changes by that edge's shift.", "With r²SCAN, VASP also relaxed the states that are stable or nearly so in a larger supercell, of 130 atoms whose images lie 12.8 Å apart, and corrected them likewise. That changed their energies by −0.13 eV at +3, +0.14 eV at +2, +0.21 eV at +1, +0.11 eV at 0 and −0.05 eV at −1. The results include those changes, while the structures and any other state's energy are the first cell's. Counting from the valence-band top, the first cell alone gave (+3/−1) at 2.28 eV. A still larger cell might move the formation energy by up to as much again, either way.", "The level (+3/−1) takes more than one electron at once (negative U), and there the charge +2 lies 0.79 eV higher, +1 lies 0.54 eV higher and 0 lies 0.67 eV higher.", "At a charge of −1, it has 1 Ti at 2.33 Å, 1 Zr at 2.47 Å and 2 Pb at 2.73 to 2.80 Å, where O had 1 Zr at 2.01 Å, 1 Ti at 2.09 Å and 2 Pb at 2.44 to 2.91 Å, and lies 0.4 Å off the site. At a charge of +3, it has 2 O at 1.61 to 1.65 Å and 1 Ti at 2.28 Å, where O had 1 Zr at 2.01 Å, 1 Ti at 2.09 Å and 1 Pb at 2.44 Å (of which 1 Pb is now 2.68 Å away and 1 Zr is now 2.98 Å away), and lies 1.0 Å off the site, and one Pb atom has moved 1.0 Å away from the defect's site.", "At a charge of +1 it or the atoms near it can rearrange, but the best such structure that was found misses being stable by 0.54 eV where it comes nearest: it has 1 O at 1.71 Å, where O had 1 Zr at 2.01 Å, 1 Ti at 2.09 Å and 1 Pb at 2.44 Å (of which 1 Pb is now 2.77 Å away, 1 Zr is now 2.64 Å away and 1 Ti is now 2.29 Å away), and lies 0.5 Å off the site, and one Pb atom has moved 0.8 Å off its site.", "These energies put the crystal 31 meV per atom above its competing phases of other formulas, so it is taken as level with them, which narrows the chemical potentials' range or fixes them.", "At a charge of +3, +2, 0 and −1 at least one starting structure didn't settle, or rearranged the whole cell, and is left out.", "The levels on the other site are only for information, and are from r²SCAN's energies in the first supercell, counted from HSE06's valence-band top. On O1 it costs 0.14 eV more in mid-gap, and has (+3/−1) at 2.22 eV.", "These numbers aren't settled, and are only for information. In mid-gap the formation energy came out at 6.12 eV.", "No charge more positive than +3 was calculated, though it may reach one, so a level may be missing, and the formation energy too high. Only the nearest neighbours are listed, so longer bonds may be left out. An element's sites are numbered in the order in which the structure lists them. In such a compound of Pb and Ti, HSE06's gap may be too wide as well as too narrow, and the levels' depths err with it. The edges' error also passes into the formation energies of charged states, and of those with a shallow or localised carrier.", "The functionals r²SCAN and HSE06 agree that this defect can turn positive (a donor level) or negative (an acceptor level), and that it is stable at a charge of +3 and −1. A level counts here however deep it is, and needn't dope the crystal. Further charges may be stable in each. The defect has no settled list of charges in DD-RSH-CAM. The one level that can be compared is (+3/−1): r²SCAN and HSE06 put it 59% and 62% of the way up their gaps, and differ by 3% of the gap. Levels that aren't settled in DD-RSH-CAM are left out of this comparison, and the functionals may differ more on those. These results aren't independent: each hybrid starts from r²SCAN's structures and spins and tries no other charge, and r²SCAN takes HSE06's band edges.", "The remaining notes are on the crystal's structure and ground state.", "Another structure of this formula, one from the Materials Project in space group P4mm, lies 10 meV per atom below the crystal."]}, "run_times": {"this_property": ["Our DFT code, r²SCAN single point (10 atoms, 4×4×4 k-mesh): 6 s on 4 vCPUs (AMD EPYC).", "Our DFT code, HSE06 single point with band energies (10 atoms, 50 k-points, bands at 3 k-points): 34 s on 16 vCPUs (AMD EPYC).", "Our DFT code, r²SCAN single point with band energies (10 atoms, 5×5×5 k-mesh, bands at 4 k-points): 7 s on 4 vCPUs (AMD EPYC).", "Our DFT code, r²SCAN DFPT Γ-point phonons, permittivity and Born charges with their ground state (10 atoms, 4×4×4 k-mesh, further k-points of its own for the field's response): 17 s on 16 vCPUs (AMD EPYC).", "Our DFT code, r²SCAN DFPT Γ-point phonons with their ground state (10 atoms, 320 k-points): 36 s on 16 vCPUs (AMD EPYC).", "pydefect, finite-size charge corrections, 56 runs: 2 to 4 s each on 4 vCPUs, summing to 2.2 min.", "Its runs, timed or not, include those on the perfect crystal, and any on an element, but not those behind its hull of competing phases."]}}